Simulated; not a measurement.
{"formula": "ScSnTe", "space_group": "P4/nmm", "property": "plasma frequency and Fermi velocity", "method": {"name": "r²SCAN+rVV10", "program": "The DFT code and BoltzTraP2 26.3.1", "known_error": "In our tests on 28 metals, its plasma frequencies missed the measured ones by 13% in the median and were mostly too high, most of all in the magnets Fe and FeSn, at 1.7 and 2.6 times the measured."}, "notes": ["BoltzTraP2 interpolated the bands from 846 irreducible k-points. The sums over the Fermi surface are at 300 K, without spin–orbit coupling. The plasma frequency is Drude's, unscreened. All electrons are taken to have one mean free path λ, which isn't calculated. Correlations that make electrons heavier are left out."], "structure": {"origin_choice": 2, "cell": {"a": 4.076, "c": 8.995}, "sites": [["Sc", "2c", 0.25, 0.25, 0.2788], ["Sn", "2a", 0.75, 0.25, 0], ["Te", "2c", 0.25, 0.25, 0.6234]], "relaxed_in": "r²SCAN+rVV10", "starting_structure": "a calculated one from the Alexandria database"}, "values": {"plasma_frequency_eV": 4.76, "rms_fermi_velocity_1e5_m_per_s": 6.61, "resistivity_times_mean_free_path_1e-16_ohm_m2": 16.4, "lowest_plasma_frequency_eV": 2.43, "highest_plasma_frequency_eV": 5.57, "resistivity_times_mean_free_path_along_best_axis_1e-16_ohm_m2": 12.7, "resistivity_times_mean_free_path_along_worst_axis_1e-16_ohm_m2": 38.1}, "ground_state": {"method": "r²SCAN+rVV10", "program": "dft", "energy_above_hull_meV_per_atom": 83, "magnetic_order": "none"}, "notes_on_the_results": {"notes": ["The plasma frequency is 5.57 eV in the ab plane and 2.43 along c, with a root mean square of 4.76. On their own k-mesh, these sums have 0.49 states per eV and atom at the Fermi level.", "The resistivity times λ is 12.7 × 10⁻¹⁶ Ω m² in the ab plane and 38.1 along c, with a harmonic mean of 16.4."]}, "run_times": {"this_property": ["r²SCAN+rVV10 single point with band energies, 2 runs (6 atoms, 294 k-points): 9 s (bands at 60 k-points) and 12 s (bands at 135 k-points) on 4 vCPUs (AMD EPYC).", "r²SCAN+rVV10 single point with band energies, 5 runs (6 atoms, 294 k-points): from 5 s (bands at 324 k-points) to 10 s (bands at 846 k-points) on 16 vCPUs, summing to 43 s.", "BoltzTraP2, band interpolation and Boltzmann transport, 4 runs (6 atoms, 4 bands): from 8 s (135 irreducible k-points) to 11 s (846 irreducible k-points) on 4 vCPUs (AMD EPYC), summing to 38 s.", "Together these used 15 vCPU-minutes."]}}